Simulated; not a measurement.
{"formula": "Gd7LuO12", "space_group": "I2_12_12_1", "property": "Mössbauer parameters", "of": {"nucleus": "155Gd"}, "method": {"name": "r²SCAN", "program": "dft", "known_error": "In our tests its isomer shifts missed 17 measured ones by 0.02 mm/s on average, of a range of 0.7."}, "notes": ["The parameters are for atoms at rest. Velocities are for the γ ray of 86.5 keV. The coupling is eQVzz, for the ground level's tabulated quadrupole moment Q of +1270 mb (Stone, IAEA, INDC(NDS)-0833, 2021). A site's number counts its element's sites in the structure's order.", "The isomer shift is against a source in SmPd₃, from the density at the nucleus by a straight line that is fitted to the measured shifts of 17 sites. Thirteen of those sites are in closely related silicides, and none is in an oxide. In our tests on three metals, Vzz was 0.4 to 1.6 times the measured one.", "Spin–orbit coupling is left out, which can move the gradients at and beside Gd and Lu. In our tests it moved some heavy elements' by next to nothing, and Bi's in Bi₂Se₃ by over half.", "The gradients are those of the magnetic state, whose order, uneven filling of the orbitals or slight distortion can give a site a gradient or an asymmetry that the structure's symmetry forbids.", "The remaining notes are on the crystal's structure and ground state.", "The gap in r²SCAN is typically 20 to 30% too narrow, by our tests.", "r²SCAN can choose the wrong magnetic order, or give one to a crystal that really has none."], "values": {"sites": {"Gd1": {"isomer_shift_mm_per_s": 0.49, "quadrupole_coupling_mm_per_s": -5.91, "Vzz_1e21_V_per_m2": -13.4, "asymmetry": 0.49, "Vzz_axis": "at 46° to its shortest bond (to O)"}, "Gd2": {"isomer_shift_mm_per_s": 0.49, "quadrupole_coupling_mm_per_s": -6.54, "Vzz_1e21_V_per_m2": -14.9, "asymmetry": 0.15, "Vzz_axis": "at 45° to its shortest bond (to O)"}, "Gd3": {"isomer_shift_mm_per_s": 0.49, "quadrupole_coupling_mm_per_s": -6.39, "Vzz_1e21_V_per_m2": -14.5, "asymmetry": 0.45, "Vzz_axis": "at 46° to its shortest bond (to O)"}, "Gd4": {"isomer_shift_mm_per_s": 0.49, "quadrupole_coupling_mm_per_s": -5.27, "Vzz_1e21_V_per_m2": -12.0, "asymmetry": 0.45, "Vzz_axis": "at 46° to its shortest bond (to O)"}, "Gd5": {"isomer_shift_mm_per_s": 0.49, "quadrupole_coupling_mm_per_s": -5.06, "Vzz_1e21_V_per_m2": -11.5, "asymmetry": 0.41, "Vzz_axis": "at 46° to its shortest bond (to O)"}, "Gd6": {"isomer_shift_mm_per_s": 0.51, "quadrupole_coupling_mm_per_s": 11.45, "Vzz_1e21_V_per_m2": 26.0, "asymmetry": 0.16, "Vzz_axis": "at 64° to its shortest bond (to O)"}}, "mean_isomer_shift_mm_per_s": 0.49}, "structure": {"cell": {"a": 10.739, "b": 10.742, "c": 10.755}, "sites": [["Gd", "4a", 0.0312, 0, 0.25], ["Gd", "4b", 0.25, 0.4706, 0], ["Gd", "4b", 0.25, 0.9683, 0], ["Gd", "4c", 0, 0.25, 0.0297], ["Gd", "4c", 0, 0.25, 0.5332], ["Gd", "8d", 0.2471, 0.2494, 0.7518], ["Lu", "4a", 0.5324, 0, 0.25], ["O", "8d", 0.1049, 0.3543, 0.877], ["O", "8d", 0.1107, 0.1518, 0.3794], ["O", "8d", 0.1169, 0.1055, 0.6537], ["O", "8d", 0.1215, 0.3906, 0.1502], ["O", "8d", 0.1498, 0.38, 0.6121], ["O", "8d", 0.1508, 0.1209, 0.1084]], "relaxed_in": "r²SCAN", "starting_structure": "a guess, made by putting other elements into another crystal's structure, and relaxing or resizing it with learned potentials"}, "ground_state": {"method": "r²SCAN", "program": "dft", "energy_above_hull_meV_per_atom": 4, "magnetic_order": "ferrimagnetic"}, "notes_on_the_results": {"notes": ["No hyperfine field is given, since in our tests at Eu and Gd its contact part was 3 to 8 times the whole measured field."]}, "run_times": {"this_property": ["r²SCAN single point with electric field gradients (40 atoms, 72 k-points, spin-polarised): 2.5 min on 16 vCPUs (AMD EPYC)."]}}